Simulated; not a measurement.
{"formula": "FePt2", "space_group": "Immm", "property": "magnetic moments under pressure", "method": {"name": "r²SCAN, from cells of slightly less and more volume with the shape and atoms relaxed, at 0 K", "program": "dft", "known_error": "In our tests of r²SCAN on three strongly magnetic metals, the net moment's fall with pressure was within 12% of the measured one in two of them, but three times too small in YFe₂, and in 29 crystals whose d ln m/d ln V was 1 or more, another meta-GGA found no magnetic order in half, and typically differed by a factor of two in the rest."}, "notes": ["The values leave out spin–orbit coupling.", "The remaining notes are on the crystal's structure and ground state.", "r²SCAN puts the magnetic metals Cr, Fe and Co too low in energy beside many of their compounds, so one that has been made can seem unstable, most of all where that element is among its competing phases.", "r²SCAN can give a metal moments that are too large, or that the real one lacks, and can choose the wrong order."], "caution": "The crystal's structure or ground state is in some doubt; see the notes after the results.", "structure": {"cell": {"a": 2.744, "b": 3.707, "c": 8.541}, "sites": [["Fe", "2a", 0, 0, 0], ["Pt", "4i", 0, 0, 0.3405]], "relaxed_in": "r²SCAN", "starting_structure": "a calculated one from the Alexandria database"}, "values": {"log_moment_slope_with_log_volume": 0.47, "hydrostatic_bulk_modulus_GPa": 229}, "ground_state": {"method": "r²SCAN", "program": "dft", "energy_above_hull_meV_per_atom": 33, "magnetic_order": "ferromagnetic"}, "notes_on_the_results": {"notes": ["With 2% less and more volume (steps of 0.02 in ln V), and the shape and atoms relaxed, in the same magnetic order, the pressure changes by +4.81 and −4.35 GPa, which is a bulk modulus of 229 GPa. Each 1% of volume changes a by 0.34%, b by 0.20% and c by 0.46%.", "The integral of the spin density's size, which is 1.42 μB per atom, changes by −0.99% when squeezed and by +0.90% when stretched, so d ln m/d ln V is 0.47. The net moment changes by −0.036 and +0.032 μB per formula unit.", "The remaining notes are on the crystal's structure and ground state.", "Another structure of this formula, one from Alexandria in space group I4/mmm, lies 29 meV per atom below the crystal."]}, "run_times": {"this_property": ["r²SCAN relaxation in a fixed cell, 8 runs (3 atoms, 4,608 k-points, spin-polarised): from 10 s (1 step) to 27 s (3 steps) on 16 vCPUs (AMD EPYC), summing to 2.5 min."]}}